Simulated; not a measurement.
{"formula": "ZrRuB4", "space_group": "Pbam", "property": "plasma frequency and Fermi velocity", "method": {"name": "r²SCAN", "program": "The DFT code and BoltzTraP2 26.3.1", "known_error": "In our tests on 28 metals, its plasma frequencies missed the measured ones by 13% in the median and were mostly too high, most of all in the magnets Fe and FeSn, at 1.7 and 2.6 times the measured."}, "notes": ["BoltzTraP2 interpolated the bands from 2808 irreducible k-points. The sums over the Fermi surface are at 300 K, without spin–orbit coupling. The plasma frequency is Drude's, unscreened. All electrons are taken to have one mean free path λ, which isn't calculated. Correlations that make electrons heavier are left out."], "structure": {"cell": {"a": 5.847, "b": 11.35, "c": 3.437}, "sites": [["Zr", "4g", 0.1303, 0.1492, 0], ["Ru", "4g", 0.1397, 0.4048, 0], ["B", "4h", 0.0269, 0.6941, 0.5], ["B", "4h", 0.1152, 0.5475, 0.5], ["B", "4h", 0.1322, 0.9695, 0.5], ["B", "4h", 0.2055, 0.8121, 0.5]], "relaxed_in": "r²SCAN", "starting_structure": "a calculated one from the Open Quantum Materials Database"}, "values": {"plasma_frequency_eV": 3.68, "rms_fermi_velocity_1e5_m_per_s": 4.55, "resistivity_times_mean_free_path_1e-16_ohm_m2": 17.5, "lowest_plasma_frequency_eV": 3.28, "highest_plasma_frequency_eV": 4.11, "resistivity_times_mean_free_path_along_best_axis_1e-16_ohm_m2": 15.5, "resistivity_times_mean_free_path_along_worst_axis_1e-16_ohm_m2": 19.7}, "ground_state": {"method": "r²SCAN", "program": "dft", "energy_above_hull_meV_per_atom": 33, "magnetic_order": "none"}, "notes_on_the_results": {"notes": ["The plasma frequency is 4.11 eV along b, 3.61 along a and 3.28 along c, with a root mean square of 3.68. On their own k-mesh, these sums have 0.24 states per eV and atom at the Fermi level.", "The resistivity times λ is 15.5 × 10⁻¹⁶ Ω m² along b, 17.8 along a and 19.7 along c, with a harmonic mean of 17.5."]}, "run_times": {"this_property": ["r²SCAN single point with band energies, 11 runs (24 atoms, 216 k-points): from 10 s (bands at 70 k-points) to 73 s (bands at 936 k-points) on 16 vCPUs, summing to 6.0 min.", "BoltzTraP2, band interpolation and Boltzmann transport, 5 runs (24 atoms, 8 bands): from 5 s (70 irreducible k-points) to 56 s (2,808 irreducible k-points) on 4 vCPUs (AMD EPYC), summing to 81 s.", "Together these used 1.7 vCPU-hours."]}}